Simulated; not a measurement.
{"step": "SiH3N(CH3)2* → N(CH3)2* + SiH3*", "covered_by": "CO*, 6 in the cell, or 5.7 a nm²", "face": "δ-Ni₂Si(100)", "about": "Part of a network of reactions for the thermal atomic layer deposition of Ni2Si on itself. The slab was cut from the crystal at rev-vdW-DF2's lattice (a = 5.016, b = 3.715, c = 7.040 Å), and is 6.9 Å thick, with its lowest 44% of atoms held and Ni outermost. In rev-vdW-DF2 it had the lowest surface energy, by only 1 to 3%, of 57 endings of 9 low-index faces that aren't polar, each in its smallest cell, at chemical potentials midway between those of the film's equilibria with its two neighbouring solids. In rev-vdW-DF2's tests of this slab with Cl, CO and an adatom, a finer k-mesh than the energies' moved an energy of adsorption by up to 0.007 eV (0.5%), a wider cell (where the site was the same) by 0.009 eV (0.7%), and more held layers by 0.07 eV (5.0%), where the percentages are of those energies' mean size. The film is taken to be this form of the crystal, though it may grow in another, or be amorphous.", "method": "Plane-wave PAW DFT in our DFT code. rev-vdW-DF2 made the structures and vibrations, from starts that learned potentials proposed, and r²SCAN+rVV10, optB88-vdW and RPBE are single points on those structures. optB88-vdW is close kin to rev-vdW-DF2, so their agreement shows little. RPBE has no dispersion, so it binds large fragments too weakly, to the slab and to each other. A star marks what is adsorbed. Energies are electronic, with no zero-point energy unless they say so. PET-MAD ran with D3 dispersion. The slab is Ni48Si24, with its lowest 32 atoms held, in a cell of 1.05 nm² by 22.5 Å, with a dipole correction. Its k-mesh is 2×2 shifted for structures and 3×3 for energies, which are extrapolated from a Gaussian smearing of 0.2 eV. Each energy had a search for lower electronic states. rev-vdW-DF2's also tested for a magnet, and the other methods have spin only where it found one. In a bond or a structure the slab's atoms are marked (s) and the layer's (l), and z is from the slab's highest atom under the layer alone. Atoms count as bonded within 1.22 times the sum of their covalent radii plus 0.1 Å, and hollows of different stacking aren't told apart. Wavenumbers are with the slab held still, so by the reduced mass the stretch of a bond to one of its atoms is too low, by up to about half where that atom is much the lighter. The layer is held still too, so the stretch of a heavy atom's bond to one of its light atoms can be several times too low. The layer's copies are spectators, and whatever the equation names is added to them. Every structure has that same count, which stay whole on the slab but are arranged anew, and its energy is taken against the layer alone, as its own search arranged it, which needn't be the lowest way. What is added can squeeze the spectators into the rest of a small cell, which can cost more than on a wide face at this coverage. Only a metal atom that is added, bare or in a complex, may bond to spectators, and not if one of its ligands is their like. Any other bond to one counts as another species, and so as another step. Whether such a layer would form, or last at a process's temperature, isn't tested here. Each reactant and product is at its lowest found, in a cell of its own with the whole layer. But SiH3N(CH3)2* was sought by landing the free molecule, so a lower form may lie behind a barrier. A path may pass through such a form, and the values still count from the given one.", "the_layer_alone_in_rev-vdW-DF2": {"copies_by_their_bonds": {"C to 1 Ni": 6}}, "search": "The learned potential PET-MAD began 18 scans and 40 guesses with the bonds half made, tried tops in 112 further arrangements of the spectators, and refined the lowest. DFT tried 1 of its lowest paths, and a lower one may exist. Moves between sites, of the spectators too, are taken to be faster than the step.", "known_errors": ["Against 15 barriers of small molecules on Ru, Rh, Ir and NiAl, derived from measurements (three are those of functionals that match molecular beams, one of them RPBE), the mean absolute error was 0.41 eV (46% of the mean size) in rev-vdW-DF2, 0.50 (55%) in r²SCAN+rVV10, 0.35 (39%) in optB88-vdW and 0.16 (18%) in RPBE. On average rev-vdW-DF2 put the 7 from the gas 0.56 eV (77%) too low, the 5 splittings on the surface 0.29 eV (31%) too low and the 3 recombinations 0.28 eV (22%) too high. In rev-vdW-DF2, 29 differences between them of over 0.2 eV (0.87 on average) were 58% off, and 86% had the right sign. So rev-vdW-DF2 missed our pass mark (0.2 eV and 25%, with differences under 50% off and 85% right in sign). RPBE met it. Trends between faces are barely tested. No measured case had a halogen, a precursor or a large ligand, or was on Mo or a silicide.", "That check is of clean faces. Among spectators only two values were checked, water's binding among O on Ru and CO's barrier to burning among O on Rh (with 0.44 of a layer, against the measured 0.5), and the mean absolute error was 0.18 eV (20% of the mean size) in rev-vdW-DF2, 0.33 (37%) in r²SCAN+rVV10, 0.18 (21%) in optB88-vdW and 0.27 (30%) in RPBE. These are too few for a pass.", "A lower arrangement may exist. A fragment that is no step's reactant has seldom had such a start.", "It found one for 1 of the 2 that had none.", "In 14 random cases with no spin in the narrower cells, VASP's r²SCAN+rVV10 gave the saddles' heights over their two ends within 0.008 eV of this program's on average (1.0% of their mean size), and 0.04 eV at worst."], "outcome": "On the lowest proposed path DFT couldn't converge this step's saddle, so the barrier is only an estimate, which may be too high or too low. The top is no stationary point: DFT relaxed it with its reacting coordinates held where PET-MAD's path was highest, and with springs on any other bond within the adsorbate that was about to part. ", "top_above_the_reactants_eV": {"clean": {"rev-vdW-DF2": 0.89, "r²SCAN+rVV10": 0.93, "optB88-vdW": 0.89, "RPBE": 1.05}}, "top_above_the_free_molecule_eV": {"clean": {"rev-vdW-DF2": -1.37, "r²SCAN+rVV10": -1.62, "optB88-vdW": -1.27, "RPBE": -0.09}}, "entrance": "PET-MAD pressed the molecule through the layer onto the slab and lifted it off in several ways, and DFT relaxed only the highest point of the lowest one or two, with the height of its centre held and springs that keep its bonds from stretching far, which can raise it. A point whose layer then moved by over 0.8 Å is passed over, so the easiest way in may be lower. It lay 3.2 Å from the slab, and at -0.45 eV against the free molecule in rev-vdW-DF2. So no clear barrier over the gas was seen, but the potential may hide one further in. The layer moved by up to 0.3 Å in that relaxation, so a point further in may lie higher.", "in_rev-vdW-DF2": {"apart": {"SiH3N(CH3)2*": "Si to 2 Ni; H to 1 Ni (×2)", "SiH3*": "Si to 2 Ni; H to 1 Ni"}, "at_the_top": {"bonds_to_the_slab_Å": {"N5–Ni(s)": [2.17], "N5–Si(s)": [2.21], "Si10–Ni(s)": [2.27, 2.3], "H12–Ni(s)": [1.55]}, "own_bonds_Å": {"C1–N5": 1.48, "N5–C6": 1.48, "N5–Si10": 2.16, "Si10–H11": 1.49, "Si10–H12": 1.77, "Si10–H13": 1.49}, "bader_charge_e": -0.08, "bader_charges_e": {"C1": 0.29, "N5": -1.24, "C6": 0.29, "Si10": 2.1}, "work_function_eV": {"the_layer_alone": 5.7, "with_it": 5.24}, "wavenumbers_cm-1": "193i 97 143 166 209 210 253 259 303 306 378 407 446 514 793 835 868 890 996 998 1065 1104 1115 1191 1380 1400 1417 1427 1431 1441 1704 2152 2168 2946 2950 3023 3024 3068 3070", "to_the_nearest_spectators_Å": ["H4–C(l) 2.32", "H8–C(l) 2.32", "H7–C(l) 2.35"]}}, "doubts": ["Some of these results are doubtful; see the notes after them."], "notes_on_the_results": {"doubts": ["In rev-vdW-DF2 1 of 6 starts of SiH3N(CH3)2* didn't stay as they were. The lowest of those became SiH2N(CH3)2* + H*, 0.17 eV above the given state, which may be short-lived.", "On PET-MAD 13 of 56 starts of SiH3N(CH3)2* broke up, so it may split where it reaches the slab, as most of those starts put it in a ready hole in the layer. Its state is only the lowest that stayed whole.", "In rev-vdW-DF2 1 of 5 starts of SiH3N(CH3)2* on the clean face didn't stay as they were. The lowest of those became SiH2N(CH3)2* + H*, 0.04 eV below the given state, which may be short-lived.", "On PET-MAD 17 of 112 starts of SiH3N(CH3)2* on the clean face broke up, so it may split as it lands. Its state is only the lowest that stayed whole."]}, "run_times": ["a search for a fragment's layers with the learned potential PET-MAD (112 atoms): 4,357 s on 16 vCPUs (AMD EPYC).", "anneals by molecular dynamics, and relaxations with a learned potential, and not DFT (84 atoms): 110 s on one shared H100.", "relaxations with a learned potential, and not DFT (84 atoms): 2 s on one shared H100.", "rev-vdW-DF2 relaxation of a slab in our DFT code, 5 runs (84 atoms): 105 to 246 s each on 16 vCPUs (AMD EPYC).", "rev-vdW-DF2 single point on a slab in our DFT code, with a search for lower electronic states, 3 runs (84 to 97 atoms): 34 to 335 s each on 16 vCPUs (AMD EPYC).", "a search for a fragment's poses with the learned potential PET-MAD (85 atoms): 817 s on 16 vCPUs (AMD EPYC).", "a search for a step's saddles with the learned potential PET-MAD, 2 runs (85 to 97 atoms): 651 to 2,781 s each on 16 vCPUs (AMD EPYC).", "a search for a fragment's poses among spectators with the learned potential PET-MAD (97 atoms): 1,749 s on 16 vCPUs (Intel Xeon).", "rev-vdW-DF2 search for a saddle and its ends in our DFT code, with the learned potential PET-MAD choosing the steps (97 atoms): 719 s on 16 vCPUs (AMD EPYC).", "r²SCAN+rVV10 single point on a slab in our DFT code, with a search for lower electronic states, 2 runs (84 to 97 atoms): 208 to 240 s each on 16 vCPUs (AMD EPYC, Intel Xeon).", "optB88-vdW single point on a slab in our DFT code, with a search for lower electronic states, 2 runs (84 to 97 atoms): 62 to 75 s each on 16 vCPUs (AMD EPYC, Intel Xeon).", "RPBE single point on a slab in our DFT code, with a search for lower electronic states, 2 runs (84 to 97 atoms): 42 to 72 s each on 16 vCPUs (AMD EPYC, Intel Xeon).", "rev-vdW-DF2 force constants of an adsorbate by finite differences in our DFT code, 3 runs (97 atoms): 622 to 1,001 s each on 16 vCPUs (Intel Xeon)."]}